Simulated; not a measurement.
{"formula": "Ca2PdRuO6", "space_group": "C2/m", "property": "Bader charges", "method": {"name": "r²SCAN, with Bader's analysis of the density", "program": "our DFT code", "known_error": "In our tests on over 100 crystals, our DFT code's and VASP's mean charges of an element differed by 0.01 e in the median, and by about 0.3 e at most, in perchlorates, where our DFT code's match a calculation with all the electrons."}, "notes": ["A Bader charge is not an oxidation state: in a salt it's usually smaller, and in an alloy it also counts how the atoms share the space.", "Our own script averages the atoms' charges, and gives any maximum of the density on a bond between two like atoms of a non-metal or metalloid to those atoms.", "Electrons between the atoms, as in an electride, count as an atom's unless the density has a maximum there.", "The remaining notes are on the crystal's structure and ground state.", "Without a U, r²SCAN can turn an insulating oxide or halide with moments into a metal.", "r²SCAN can give a metal moments that are too large, or that the real one lacks, and can choose the wrong order."], "caution": "The crystal's structure or ground state is in some doubt; see the notes after the results.", "values": {"mean_charges_e": {"Ca": 1.61, "Pd": 1.35, "Ru": 2.0, "O": -1.1}, "mean_basin_volumes_Å3": {"Ca": 11.6, "Pd": 11.7, "Ru": 10.0, "O": 11.9}}, "structure": {"cell": {"a": 9.406, "b": 5.451, "c": 5.539, "beta": 124.98}, "sites": [["Ca", "4i", 0.2487, 0, 0.7309], ["Pd", "2a", 0, 0, 0], ["Ru", "2d", 0, 0.5, 0.5], ["O", "4i", 0.2573, 0, 0.149], ["O", "8j", 0.0632, 0.2527, 0.3227]], "relaxed_in": "r²SCAN", "starting_structure": "a calculated one from the Alexandria database"}, "ground_state": {"method": "r²SCAN", "program": "our DFT code", "energy_above_hull_meV_per_atom": 65, "magnetic_order": "ferrimagnetic"}, "notes_on_the_results": {"notes": ["The remaining notes are on the crystal's structure and ground state.", "The ground state leaves out spin–orbit coupling, which is strong on Ru, and can change or remove the moments, and with them the order and any gap."]}, "run_times": {"this_property": ["Our DFT code, r²SCAN single point with Bader charges (10 atoms, 864 k-points, spin-polarised): 37 s on 16 vCPUs (AMD EPYC)."]}}